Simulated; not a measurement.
{"formula": "Nb2NiRuSn2", "space_group": "I-42d", "property": "point defect", "of": {"defect": "Ni vacancy"}, "method": {"name": "r²SCAN supercell at one k-point, searched from several starting structures in PBEsol, corrected for its size, and set against HSE06's band edges", "program": "VASP 6.6.1, with our DFT code for the band edges and the permittivity, and pydefect 0.10.1 for the correction"}, "notes": ["Charges from +2 to −2 were calculated, in a supercell of 60 atoms whose images lie 11.4 Å apart. There, at one mean-value k-point, away from Γ, VASP relaxed ten defect structures with PBEsol, and then, with r²SCAN, the best at each charge that the defect held. A relaxation stops, often at its first step in the second functional, once it is predicted to gain under 4 meV more in the first or 8 meV in the second, and that gain is counted. One that runs out of steps may have up to 50 meV left. The size correction (after Kumagai and Oba) uses a static permittivity of 35 to 36 by axis.", "The remaining notes are on the crystal's structure and ground state.", "In an intermetallic compound, boride, carbide or silicide of a transition metal, the gap in r²SCAN can be too wide as well as too narrow."], "structure": {"cell": {"a": 6.085, "c": 12.134}, "sites": [["Nb", "8d", 0.2532, 0.25, 0.125], ["Ni", "4a", 0, 0, 0], ["Ru", "4b", 0, 0, 0.5], ["Sn", "8d", 0.7626, 0.25, 0.125]], "relaxed_in": "r²SCAN", "starting_structure": "a calculated one from the Open Quantum Materials Database"}, "values": {"host_band_gap_eV": 0.57, "stable_charges": [0], "transition_levels": [], "formation_energy_with_fermi_level_at_valence_band_top_eV": {"0": 1.92}, "formation_energy_with_fermi_level_in_mid_gap_eV": 1.92, "growth_for_these_energies": {"favours_the_defect": "most", "chemical_potentials_from_elements_at_0_K_eV": {"Ni": -0.74}, "in_equilibrium_with": ["elemental Sn", "solid Nb₆Sn₅ from the Materials Project", "solid Nb₂Ru₃Sn₂ from OQMD"]}, "opposite_growth": {"chemical_potentials_from_elements_at_0_K_eV": {"Ni": -0.21}, "in_equilibrium_with": ["solid Nb₂Ru₃Sn₂ from OQMD", "solid NbNi₃ from the Materials Project", "solid Ni₆Sn₅ from our own calculations"], "adds_to_formation_energy_eV": 0.53}}, "ground_state": {"method": "r²SCAN", "program": "our DFT code", "energy_above_hull_meV_per_atom": 0, "magnetic_order": "none"}, "notes_on_the_results": {"notes": ["Aligned by the mean electrostatic potential, HSE06's valence-band top lies 0.32 eV below r²SCAN's, and its conduction-band bottom 0.10 eV below r²SCAN's, whose gap is 0.34 eV with the supercell's settings. These values leave out spin–orbit coupling, which hardly changes the ground state's gap. Unless it is said below, a deep level stays put while those edges move, so its depth changes by that edge's shift.", "The defect is neutral at every Fermi level, with no level in the gap.", "At a charge of 0, its 4 nearest Sn (at first 2.59 Å away) move about 0.05 Å inwards, and its 4 nearest Nb (at first 2.64 Å away) move about 0.05 Å inwards."], "on_the_method": {"known_error": "This sort of defect wasn't checked systematically, but donors' levels deeper than 0.1 eV were 0.4 eV from measured ones on average, and anion vacancies' 0.6 eV; formation energies were 0.5 eV off for Schottky and Frenkel pairs, nearly all in halides, and a like calculation of neutral oxygen vacancies was 0.8 eV off."}}, "run_times": {"this_property": ["Our DFT code, r²SCAN single point (12 atoms, 75 k-points): 10 s on 4 vCPUs (AMD EPYC).", "Our DFT code, HSE06 single point with band energies (12 atoms, 75 k-points, bands at 5 k-points): 2.4 min on 16 vCPUs (AMD EPYC).", "Our DFT code, r²SCAN single point with band energies (12 atoms, 75 k-points, bands at 4 k-points): 8 s on 4 vCPUs (AMD EPYC).", "Our DFT code, r²SCAN DFPT Γ-point phonons, permittivity and Born charges with their ground state (12 atoms, 200 k-points, further k-points of its own for the field's response): 2.6 min on 16 vCPUs (AMD EPYC).", "pydefect, finite-size charge corrections, 8 runs: 2 s each on 4 vCPUs (AMD EPYC), summing to 16 s.", "Its runs, timed or not, include those on the perfect crystal, and any on an element, but not those behind its hull of competing phases."]}}